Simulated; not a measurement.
{"formula": "Cs3Ce2AcS6", "space_group": "C2/m", "property": "magnetic ordering temperature, exchange couplings and magnons", "method": {"name": "r²SCAN+rVV10 fit to collinear orders' energies, with a classical Monte Carlo", "program": "The DFT code and UppASD 6.0.2", "known_error": "Our tests had too few crystals with such spins to give its error."}, "notes": ["These values belong to the calculated collinear order, which may well not be the real one, and another order would have others.", "The couplings are from the energies of collinear orders, with the relaxed crystal held. 16 runs were made, in cells of up to 24 atoms. The k-meshes have 24 to 48 points.", "The Curie–Weiss temperature is much rougher than an ordering temperature, and can have the wrong sign where couplings compete.", "With the same couplings, quantum spins S would have mean-field and Curie–Weiss temperatures (S + 1)/S times as large as these classical ones.", "The remaining notes are on the crystal's structure and ground state.", "r²SCAN leaves the 4f electron of trivalent Ce at the Fermi level, which can make an insulator a metal. A partly filled 4f shell has several states in r²SCAN, and a calculation can end in one that is up to 0.1 eV per atom above the lowest.", "r²SCAN+rVV10 can choose the wrong magnetic order, or give one to a crystal that really has none."], "caution": "Some of these results are doubtful; see the notes after them.", "values": {"neel_temperature_K": null}, "structure": {"cell": {"a": 7.487, "b": 12.966, "c": 8.418, "beta": 107.25}, "sites": [["Cs", "2a", 0, 0, 0], ["Cs", "4g", 0, 0.3347, 0], ["Ce", "4h", 0, 0.1668, 0.5], ["Ac", "2d", 0, 0.5, 0.5], ["S", "4i", 0.2194, 0, 0.6894], ["S", "8j", 0.2353, 0.3281, 0.6901]], "relaxed_in": "r²SCAN+rVV10", "starting_structure": "a calculated one from the Alexandria database"}, "ground_state": {"method": "r²SCAN+rVV10", "program": "dft", "energy_above_hull_meV_per_atom": 5, "magnetic_order": "antiferromagnetic", "kind_of_order_is_decided_in_this_method": false}, "notes_on_the_results": {"notes": ["Because of the f moments of Ce, none of the figures below is given as a value.", "They are fitted to E = −Σ J e·e over pairs of unit vectors, so a positive J favours parallel spins. There are 7 couplings, out to 8.6 Å, which take in those of longer bonds. Of the couplings, 2 are too small to tell from none, and taken as none. The fit has no separate term for one bond within that reach, at 8.65 Å, so its coupling is either missing or taken in by others. The fit misses the energies by 0.00 meV per spin, where those energies span 0.33 meV per spin. The spins are Ce 1.0 μB, by the orders' net moments. Spin–orbit coupling is left out, and the functional describes the f moments of Ce badly, so what follows may be far from the truth.", "The chief couplings in meV, each with the first atom's number of such neighbours and how their spins lie: Ce–Ce −0.09 (3 at 4.32 Å, opposed), +0.04 (6 at 7.49 Å, parallel), −0.02 (1 at 8.64 Å, opposed).", "All of one atom's couplings add up to: Ce +0.52 meV. In such a sum each counts as positive where it favours this order. In the model, parallel spins lie 0.29 meV per spin above this order, with the structure held.", "In the model this order is stable against every small turn, so no spiral, canting or other order lies lower.", "In a classical Monte Carlo (UppASD) it orders at 1.1 K, against 2.0 K in mean field. In one direction its order has next to no stiffness, since its layers or chains are hardly coupled or since couplings cancel, and a lone layer or chain of such spins never quite orders. So the Monte Carlo's figure is only an estimate: the temperature at which the order spreads across the finite sample that was simulated, or across one of its layers. Whether and where the real crystal orders would depend on its anisotropy and on quantum fluctuations, which are left out. The Curie–Weiss temperature is −0.26 K for these classical spins.", "Magnons, by UppASD's linear spin-wave theory without anisotropy: their band is 1.3 meV wide, and long waves travel at 0.53 km/s in the fastest direction. The long waves' speed in the slowest direction couldn't be settled.", "The remaining notes are on the crystal's structure and ground state.", "The magnetic order is undecided, since the lowest states are too close to rank with confidence.", "The gap depends on the order: in r²SCAN+rVV10 and on the same k-points, another state, with a net moment of 2.0 μB per formula unit, has a gap that is 0.09 eV narrower.", "Beside the open 4f shell of trivalent Ce, the gap in r²SCAN+rVV10 usually opens at the 4f levels, and one of this size was typically a third of HSE06's in our tests."]}, "run_times": {"this_property": ["r²SCAN+rVV10 single point, 16 runs (spin-polarised): from 40 s to 3.0 min (both of those: 24 atoms, 32 k-points) on 16 vCPUs, summing to 30 min.", "UppASD, classical Heisenberg Monte Carlo temperature scan with the model's ground state and spin waves (2 spins and 10 couplings per cell, supercells of some thousands of spins): 24 s on 16 vCPUs (Intel Xeon).", "Together these used 8.0 vCPU-hours."]}}